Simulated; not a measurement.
{"formula": "ZnCrSnS4", "space_group": "Imma", "property": "magnetocrystalline anisotropy and orbital moments", "method": {"name": "r²SCAN with spin–orbit coupling, in the projected form, by second variation, summed by tetrahedra, without the spins' canting", "program": "dft", "known_error": "On 20 ferromagnetic metals in our tests, given their measured structures and orders, it had the measured easy direction for 16 and the anisotropy constant within a factor of two for 10, but another order can reverse its sign. r²SCAN has no unique form for spins that can tilt. On 60 random magnets with small cells, in the DFT code but with smearing, older PAW data and coarser k-meshes, the spin–orbit part in its multicollinear form, which we trust less, differed from the projected form's by a median of 21%, and had the other sign for 6."}, "notes": ["The anisotropy field is 2K/M, the magnetic hardness is √(K/μ₀M²), and the bound on the energy product is for a coercivity as large as that field.", "The anisotropy is for 0 K, and includes the dipolar energy. We haven't tested the orbital moments against measurements.", "An element's sites are numbered as they come in the structure.", "The remaining notes are on the crystal's structure and ground state.", "Without a U, r²SCAN can turn an insulating sulfide or selenide with moments into a metal, as r²SCAN did GaV₄S₈ in our tests, though most such metals had no gap in HSE06 either.", "r²SCAN can give a metal moments that are too large, or that the real one lacks, and can choose the wrong order."], "structure": {"cell": {"a": 7.296, "b": 7.351, "c": 10.427}, "sites": [["Zn", "4e", 0, 0.25, 0.628], ["Cr", "4c", 0.25, 0.25, 0.25], ["Sn", "4a", 0, 0, 0], ["S", "8h", 0, 0.0238, 0.2505], ["S", "8i", 0.2459, 0.25, 0.4812]], "relaxed_in": "r²SCAN", "starting_structure": "a calculated one from the Alexandria database"}, "values": {"anisotropy_constant_MJ_per_m3": 0.066, "anisotropy_energy_meV_per_magnetic_atom": 0.058, "easy_axis": "c", "hard_axis": "b", "direction_is_clear_of_the_k_point_error": true, "anisotropy_field_T": 0.73, "magnetic_hardness_parameter": 1.27, "bound_on_the_energy_product_kJ_per_m3": 10, "spin_magnetisation_T": 0.23, "orbital_moments_μB": {"spins along c": {"Cr": -0.017}, "spins along a": {"Cr": -0.017}}}, "ground_state": {"method": "r²SCAN", "program": "dft", "energy_above_hull_meV_per_atom": 99, "magnetic_order": "ferromagnetic"}, "notes_on_the_results": {"notes": ["Spin–orbit coupling is added to the collinear state by second variation. In r²SCAN the spin moments within atomic spheres are Cr 2.79, Sn −0.07, S1 −0.07, S2 −0.06 μB.", "The easiest direction is c. Spins along a cost 0.058 meV per magnetic atom more, and along b, the hardest, 0.083. The barrier between the first two is K = 0.066 MJ/m³, to within about 0.002 from the k-points and how they are summed.", "In meV per magnetic atom, the energy along a less that along c is made of +0.084 from spin–orbit coupling in second variation with smearing, +0.000 from removing the smearing and −0.027 from the dipolar fields between the atoms (without a sample's shape). Half the change in each element's spin–orbit energy is Zn −0.004, Cr +0.038, Sn +0.017, S +0.033. That splits what two elements cause together equally between them, and would add up to the first part if second order were exact.", "Orbital moments are means over a site's atoms, projected on orthogonalised (Löwdin) atomic orbitals, in second variation, and positive where parallel to the atom's spin.", "The dipolar part is summed over the spin density of the run without spin–orbit coupling. It leaves out each atom's field on itself, taking an atom to be all the points that lie nearest to it.", "In its projected form, r²SCAN sees the spin density only along the direction that is being tested, so a tilt of the spins away from that direction has no exchange field. Symmetry lets the spins cant when they lie along some of these directions. The projected form leaves out the energy of that canting, which can exceed the whole anisotropy, and reverse its sign.", "The finest k-mesh has 1,000 points. The directions' energies are summed on it by tetrahedra, which have no smearing but converge more slowly with the k-mesh. The density, the spin and orbital moments and the elements' shares have a Gaussian smearing of 0.1 eV. The PAW data and the cutoff, of 528 eV, are the defaults of the DFT code."]}, "run_times": {"this_property": ["r²SCAN single point (14 atoms, 5×5×5 k-mesh, spin-polarised): 36 s on 4 vCPUs (Intel Xeon).", "NumPy and SciPy, dipolar sum over the spin density: 15 s on 4 vCPUs (Intel Xeon).", "r²SCAN single point with force-theorem magnetic anisotropy, continued from the converged state (14 atoms, 5×5×5 k-mesh, 10×10×10 k-mesh for the non-self-consistent bands, spin-polarised): 4.1 min on 4 vCPUs (Intel Xeon).", "Together these used 20 vCPU-minutes."]}}